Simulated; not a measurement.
{"formula": "CuFe2O4", "space_group": "Imma", "property": "Bader charges", "method": {"name": "r²SCAN+U (U = 3 eV on Cu and 2.5 eV on Fe), with Bader's analysis of the density", "program": "our DFT code", "known_error": "In our tests on over 100 crystals, our DFT code's and VASP's mean charges of an element differed by 0.01 e in the median, and by about 0.3 e at most, in perchlorates, where our DFT code's match a calculation with all the electrons."}, "notes": ["Sites are numbered by element in the order of the structure's list, and are given only where an element's atoms differ by 0.05 e or more.", "A Bader charge is not an oxidation state: in a salt it's usually smaller, and in an alloy it also counts how the atoms share the space.", "Our own script averages the atoms' charges, and gives any maximum of the density on a bond between two like atoms of a non-metal or metalloid to those atoms.", "The remaining notes are on the crystal's structure and ground state.", "In our tests on ten oxides and oxychlorides of divalent Cu, the gap in r²SCAN with a U missed measured ones by 0.4 eV on average, and was from 1.0 too narrow to 0.4 too wide.", "r²SCAN+U can choose the wrong magnetic order, or give one to a crystal that really has none.", "Where Cu is beyond divalent, the gap and the moments can be false: r²SCAN with a U gave both to LaCuO₃, whose films are paramagnetic metals (Wang et al., arXiv:2504.07369, 2025)."], "caution": "The crystal's structure or ground state is in some doubt; see the notes after the results.", "values": {"mean_charges_e": {"Cu": 1.23, "Fe": 1.88, "O": -1.25}, "charges_of_unlike_sites_e": {"Fe1": 1.92, "Fe2": 1.83}, "mean_basin_volumes_Å3": {"Cu": 8.8, "Fe": 8.5, "O": 12.1}}, "structure": {"cell": {"a": 5.776, "b": 5.831, "c": 8.825}, "sites": [["Cu", "4c", 0.25, 0.25, 0.25], ["Fe", "4a", 0, 0, 0], ["Fe", "4e", 0, 0.25, 0.6396], ["O", "8h", 0, 0.0187, 0.2334], ["O", "8i", 0.2368, 0.25, 0.9842]], "relaxed_in": "r²SCAN+U (U = 3 eV on Cu and 2.5 eV on Fe)", "starting_structure": "a calculated one from the Open Quantum Materials Database"}, "ground_state": {"method": "r²SCAN+U", "program": "our DFT code", "energy_above_hull_meV_per_atom": 33, "magnetic_order": "ferrimagnetic"}, "notes_on_the_results": {"notes": ["The remaining notes are on the crystal's structure and ground state.", "In its magnetic order, a distortion strains the crystal by up to 0.2%, which is averaged out in the structure that is given."]}, "run_times": {"this_property": ["Our DFT code, r²SCAN+U single point with Bader charges (14 atoms, 245 k-points, spin-polarised): 27 s on 16 vCPUs (AMD EPYC)."]}}